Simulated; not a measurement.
{"formula": "RbSn3Cl7", "space_group": "C2/m", "property": "orbital make-up of the electronic states", "method": {"name": "r²SCAN+rVV10, with Löwdin's projections of the states", "program": "our DFT code", "known_error": "In our tests on 61 crystals, our DFT code and VASP agreed within 0.05 eV on a centre and 1 point on a share nine times in ten, but another choice of orbitals often changes a share by 10 to 60% of itself, and typically moves a centre by 0.1 eV, or by 0.3 for an early metal's d and 0.7 for a metal's p."}, "notes": ["Our DFT code projects the states on free atoms' orbitals, made orthogonal by Löwdin's method, and our own script averages over energy, so counts and shares are approximate.", "A shell's centre is the mean energy of the middle 80% of its filled states, over all its element's atoms, and its marks are the means around their 10% and 90% points. Its count includes its share of the bonds, so a formally empty shell has one too.", "Energies are from the valence-band top, and states are counted down to −17 eV. A shell may have gaps between its marks, so its centre is a mean and needn't be a level. Weight in a distant band can pull a mark far out, and the centre too.", "The shares of the highest filled and the lowest empty state are means over any states that are degenerate with them. Those within 0.3 eV can differ, since a flatter band nearby can outweigh that state.", "The rest of the states lies in shells that aren't named, such as most elements' outer s, or in no orbital, as between the atoms. Most metals' empty p shells aren't projected on, so their neighbours' counts and shares take in part of that weight.", "These states are calculated without spin–orbit coupling, which would split Rb 4p and Sn 5p.", "The remaining notes are on the crystal's structure and ground state.", "The gap of a halide in r²SCAN+rVV10 is typically 25 to 35% too narrow, by our tests."], "values": {"filled_shells": {"Rb 4p": {"electrons_per_atom": 6.0, "centre_eV": -10.0, "lower_mark_eV": -10.1, "upper_mark_eV": -9.9}, "Sn 5s": {"electrons_per_atom": 2.0, "centre_eV": -4.68, "lower_mark_eV": -7.3, "upper_mark_eV": -0.3}, "Sn 5p": {"electrons_per_atom": 1.3, "centre_eV": null, "lower_mark_eV": null, "upper_mark_eV": -2.5}, "Cl 3p": {"electrons_per_atom": 5.5, "centre_eV": -2.64, "lower_mark_eV": -4.5, "upper_mark_eV": -1.1}}, "shares_within_0.3_eV_of_the_valence_band_top_percent": {"Cl 3p": 63, "Sn 5s": 34, "Sn 5p": 1, "the rest": 2}, "shares_within_0.3_eV_of_the_conduction_band_bottom_percent": {"Sn 5p": 80, "Cl 3p": 7, "the rest": 13}, "shares_of_the_highest_filled_state_percent": {"Cl 3p": 64, "Sn 5s": 34, "the rest": 1}, "shares_of_the_lowest_empty_state_percent": {"Sn 5p": 82, "Cl 3p": 4, "the rest": 14}}, "structure": {"cell": {"a": 8.908, "b": 10.406, "c": 6.981, "beta": 106.25}, "sites": [["Rb", "2a", 0, 0, 0], ["Sn", "2b", 0, 0.5, 0], ["Sn", "4h", 0, 0.2703, 0.5], ["Cl", "2c", 0, 0, 0.5], ["Cl", "4i", 0.3464, 0, 0.2988], ["Cl", "8j", 0.18, 0.2955, 0.2201]], "relaxed_in": "r²SCAN+rVV10", "starting_structure": "a calculated one from the Alexandria database"}, "ground_state": {"method": "r²SCAN+rVV10", "program": "our DFT code", "energy_above_hull_meV_per_atom": 79, "magnetic_order": "none"}, "notes_on_the_results": {"notes": ["Part of Sn 5p lies far down, among the s bands, which pull its lower mark down to −15.0 eV, and can pull its centre too, which comes out at −5.14 eV, so neither is given as a value.", "The highest energy at which Rb 4p holds most of the states is −9.93 eV, and the next band begins 2.95 eV above that."]}, "run_times": {"this_property": ["Our DFT code, r²SCAN+rVV10 single point with density of states (11 atoms, 4×4×4 k-mesh, 9×9×9 k-mesh for the density of states): 56 s on 16 vCPUs (Intel Xeon)."]}}